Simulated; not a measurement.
{"formula": "Sc4Mg3In2", "space_group": "P-3m1", "property": "electric field gradients and quadrupole couplings", "method": {"name": "r²SCAN", "program": "dft", "known_error": "In our tests on 74 crystals, 83 quadrupole couplings of various elements lay typically 10% from the measured ones, and within 25% four times in five, though small ones can be far off."}, "notes": ["The gradients are for atoms at rest. Vzz is the tensor's principal value of largest size. A coupling is the size of eQVzz/h, for the isotope's tabulated quadrupole moment Q (Stone, IAEA, INDC(NDS)-0833, 2021). A site's number counts its element's sites in the structure's order.", "Spin–orbit coupling is left out, which can move the gradients at and beside In. In our tests it moved some heavy elements' by next to nothing, and Bi's in Bi₂Se₃ by over half."], "structure": {"cell": {"a": 4.993, "c": 9.55}, "sites": [["Sc", "2c", 0, 0, 0.3276], ["Sc", "2d", "1/3", "2/3", 0.1291], ["Mg", "1a", 0, 0, 0], ["Mg", "2d", "1/3", "2/3", 0.4843], ["In", "2d", "1/3", "2/3", 0.8048]], "relaxed_in": "r²SCAN", "starting_structure": "a calculated one from the Alexandria database"}, "values": {"sites": {"Sc1": {"Vzz_1e21_V_per_m2": -2.53, "asymmetry": 0.0, "isotope": "45Sc", "quadrupole_coupling_size_MHz": 13.5, "highest_NQR_line_MHz": 2.89}, "Sc2": {"Vzz_1e21_V_per_m2": 0.43, "asymmetry": 0.0, "isotope": "45Sc", "quadrupole_coupling_size_MHz": 2.31, "highest_NQR_line_MHz": 0.494}, "Mg1": {"Vzz_1e21_V_per_m2": -0.45, "asymmetry": 0.0, "isotope": "25Mg", "quadrupole_coupling_size_MHz": 2.17, "highest_NQR_line_MHz": 0.652}, "Mg2": {"Vzz_1e21_V_per_m2": 0.95, "asymmetry": 0.0, "isotope": "25Mg", "quadrupole_coupling_size_MHz": 4.55, "highest_NQR_line_MHz": 1.36}, "In": {"Vzz_1e21_V_per_m2": 5.25, "asymmetry": 0.0, "Vzz_axis": "along c (along its bonds to Mg and Sc)", "isotope": "115In", "quadrupole_coupling_size_MHz": 98.1, "highest_NQR_line_MHz": 16.3}}}, "ground_state": {"method": "r²SCAN", "program": "dft", "energy_above_hull_meV_per_atom": 45, "magnetic_order": "none"}, "notes_on_the_results": {"notes": ["By Löwdin's projections, In's p orbital along the axis of Vzz holds 1.09 electrons, and the two across it 1.12 each on average. These counts move charge from anions to cations, so they compare only between sites with like neighbours, and to about 0.03 electron. In our tests an imbalance of under 0.2 electron followed the gradient poorly.", "At Sc1, Sc2, Mg1 and Mg2, a coarser mesh of k-points may change the gradient by up to a quarter, or by 0.04 × 10²¹ V/m² where it is small."]}, "run_times": {"this_property": ["r²SCAN single point with electric field gradients, 2 runs (9 atoms): 8 s (1,125 k-points) and 15 s (2,601 k-points) on 16 vCPUs (AMD EPYC).", "r²SCAN single point (9 atoms, 576 k-points): 25 s on 4 vCPUs (AMD EPYC).", "Together these used 7.8 vCPU-minutes."]}}